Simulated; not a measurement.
{"formula": "Sc4Ni2PdAg", "space_group": "R-3m", "property": "Bader charges", "method": {"name": "r²SCAN, with Bader's analysis of the density", "program": "our DFT code", "known_error": "In our tests on over 100 crystals, our DFT code's and VASP's mean charges of an element differed by 0.01 e in the median, and by about 0.3 e at most, in perchlorates, where our DFT code's match a calculation with all the electrons."}, "notes": ["A Bader charge is not an oxidation state: in a salt it's usually smaller, and in an alloy it also counts how the atoms share the space.", "Our own script averages the atoms' charges, and gives any maximum of the density on a bond between two like atoms of a non-metal or metalloid to those atoms.", "Electrons between the atoms, as in an electride, count as an atom's unless the density has a maximum there."], "values": {"mean_charges_e": {"Sc": 1.53, "Ni": -1.44, "Pd": -1.81, "Ag": -1.45}, "mean_basin_volumes_Å3": {"Sc": 11.2, "Ni": 21.7, "Pd": 25.3, "Ag": 24.9}}, "structure": {"cell": {"a": 4.606, "c": 22.599}, "sites": [["Sc", "6c", 0, 0, 0.1225], ["Sc", "6c", 0, 0, 0.373], ["Ni", "6c", 0, 0, 0.2507], ["Pd", "3a", 0, 0, 0], ["Ag", "3b", 0, 0, 0.5]], "relaxed_in": "r²SCAN", "starting_structure": "a calculated one from the Alexandria database"}, "ground_state": {"method": "r²SCAN", "program": "our DFT code", "energy_above_hull_meV_per_atom": 38, "magnetic_order": "none"}, "run_times": {"this_property": ["Our DFT code, r²SCAN single point with Bader charges (8 atoms, 864 k-points): 28 s on 4 vCPUs (AMD EPYC)."]}}